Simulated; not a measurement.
{"formula": "K4Ni3F10", "space_group": "I4/mmm", "property": "altermagnetism and spin splitting", "method": {"name": "r²SCAN+U (U = 2.4 eV on Ni)", "program": "dft", "known_error": "Its classing of a given order agreed with a second analysis for all 137 antiferromagnets in our tests, so it is as sure as the calculated order and structure."}, "notes": ["The remaining notes are on the crystal's structure and ground state.", "In our tests on five chlorides and bromides, the gap in r²SCAN with a U was up to 1.5 eV too narrow. We have tested no fluoride, whose gap may be several eV too narrow.", "r²SCAN+U can choose the wrong magnetic order, or give one to a crystal that really has none."], "values": {"is_altermagnet": false, "largest_spin_moment_within_a_sphere_μB": 1.74}, "structure": {"cell": {"a": 4.015, "c": 29.055}, "sites": [["K", "4e", 0, 0, 0.2975], ["K", "4e", 0, 0, 0.4315], ["Ni", "2a", 0, 0, 0], ["Ni", "4e", 0, 0, 0.1387], ["F", "4c", 0, 0.5, 0], ["F", "4e", 0, 0, 0.0691], ["F", "4e", 0, 0, 0.2073], ["F", "8g", 0, 0.5, 0.1377]], "relaxed_in": "r²SCAN+U (U = 2.4 eV on Ni)", "starting_structure": "a calculated one from the Alexandria database"}, "ground_state": {"method": "r²SCAN+U", "program": "dft", "energy_above_hull_meV_per_atom": 0, "magnetic_order": "antiferromagnetic"}, "notes_on_the_results": {"notes": ["In the calculated order, spins are opposed in all of the Ni1–Ni1 pairs at 4.02 Å and in all of the Ni2–Ni2 pairs at 4.02 Å. An element's sites are numbered as they come in the structure. The real crystal's pattern can be another.", "It isn't an altermagnet, since a translation takes one spin's atoms to the other's, which makes the two spins' bands the same at every k-point. None of the orders that were searched is one."]}}